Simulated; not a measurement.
{"molecule": "GeCl2Br2", "what": "The cross section and rate for the ionisation of dibromodichlorogermane by electrons, with its polarisability, in the gas", "formula": "Br2Cl2Ge", "about": "Each species is calculated as one molecule in vacuum, in its lowest form found. Molecules are chosen to fill series, and some have never been made.", "series": ["The ions of MCl2Br2, in the gas", "The ions of GeBr2X2, in the gas", "The ions of GeCl2X2, in the gas", "The ions of GeClₙBr2, in the gas", "The ions of GeCl₄₋ₙBrₙ, in the gas", "The ions of GeCl2Brₙ, in the gas"], "method": {"structure": "The lowest form found of the neutral, a singlet, from starts that the learned potential OrbMol-v2 proposed. It was relaxed in ωB97X-D3(BJ), in PySCF.", "cross_section": "The binary-encounter-Bethe (BEB) model of Kim and Rudd (Phys. Rev. A 50, 3954), a formula with no fitted constant, on the binding and kinetic energies of Hartree–Fock orbitals from PySCF 2.15.1. Those are in def2-TZVP. The level with the largest share (94%) of the orbital that ωB97X-D3(BJ)'s ion lacks is moved to ωB97M-V's vertical ionisation energy, as is any that lies above that, and the others keep Hartree–Fock's energies, which are often too deep. The rates depend strongly on those levels, so they're rougher than the peak. It's the total over all the ions that a collision gives, but leaves out excitation followed by autoionisation. Orbitals of like energies are listed together. Atoms beyond Ne have that basis uncontracted, and SBKJC core potentials, after Huo and Kim (Chem. Phys. Lett. 319, 576). Ionisation from those cores is left out.", "on_G₀W₀'s_levels": "The same sum, on ωB97X-D3(BJ)'s orbitals in that basis, with their binding energies from PySCF's G₀W₀ (density-fitted, by analytic continuation), and with no level moved. Each estimates a band of the photoelectron spectrum, without spin–orbit coupling, though beyond about 20 eV a real band often breaks up into satellites. Levels that DFT puts deeper than 40 eV only keep DFT's energies, and are marked so. A level's make-up is Löwdin's, in the free atoms' orbitals.", "dipole_and_polarisability": "ωB97M-V without its VV10 term, in PySCF, with all electrons in x2c-TZVPPall and diffuse functions. The polarisability is the electronic part alone, from the dipole in small static fields."}, "checks_against_measurements": ["On 13 measured peak cross sections of main-group molecules (etchants, CO2 and halides of Si, Ga, Ge and Sn), BEB on Hartree–Fock's levels is off by a mean of 1.54 Å² (20.6%), and it misses the limits that were set beforehand (20% in values, 50% in their differences, and 85% of those with the right sign). Its mean signed error is -9.8%, and its largest is 3.71 Å². Its differences between related molecules are 38% off, and 10 of the 11 that are clearly not zero have the right sign. On those 13, BEB on G₀W₀'s levels is off by 22.7%, and misses the limits too. On 7 more (alcohols, oxides of nitrogen and C2H2), which are too few to judge, the two are off by 12.5% and 20.6%, or 16.1% and 19.5% with a rough value for SiMe4.", "The rates, and the cross sections away from the peak, aren't checked.", "On 240 measured photoelectron bands up to 20 eV, of 50 small closed-shell molecules with no metal (matched in order), G₀W₀ is off by a mean of 0.24 eV (1.6%) and at most 1.0 eV, which passes the limit of 3% that was set beforehand. On 58 measured first bands of closed shells, many with heavy atoms, G₀W₀ is off by a mean of 0.15 eV (1.3%) and at most 0.5 eV, which passes the limit of 3% that was set beforehand. Radicals' aren't checked.", "On 16 measured polarisabilities (of hydrides, halides, three metallocenes and OsO4), ωB97M-V is off by a mean of 0.31 Å³ (3.6%), which passes the limit of 6% that was set beforehand, as do its trends. It had no case like this one, so this counts as unchecked."], "vertical_ionisation_energy_eV": {"ωB97M-V": 11.07, "PBE0-D3(BJ)": 10.71, "r²SCAN-D4": 10.48, "B2GP-PLYP-D3(BJ)": 10.97, "CCSD(T)": 11.1}, "Hartree–Fock_orbitals_[binding_eV,kinetic_eV,electrons]": [[11.9, 19.3, 2, "moved to the ionisation energy"], [12.1, 19.6, 4], [12.5, 18.7, 2], [12.8, 22.2, 2], [13.1, 23.9, 2], [13.6, 21.8, 4], [15.2, 18.1, 4], [15.6, 20.4, 2], [19.7, 15.8, 2], [28.9, 13.3, 4], [30.1, 14.7, 2], [31.2, 12.2, 2]], "BEB_cross_section_Å²": {"12 eV": 0.125, "15 eV": 1.94, "20 eV": 6.08, "30 eV": 11.4, "50 eV": 15.3, "70 eV": 15.9, "100 eV": 15.1, "200 eV": 11.5, "500 eV": 6.49, "1000 eV": 3.87}, "its_peak": {"eV": 67, "Å²": 15.9}, "BEB_rate_coefficient_for_Maxwellian_electrons_m³_per_s": {"kT = 2 eV": {"value": 2.6e-16, "with_the_methods'_highest_and_lowest_ionisation_energies": [2.5e-16, 2.9e-16]}, "kT = 3 eV": {"value": 2.7e-15, "with_the_methods'_highest_and_lowest_ionisation_energies": [2.7e-15, 2.9e-15]}, "kT = 5 eV": {"value": 2e-14, "with_the_methods'_highest_and_lowest_ionisation_energies": [2e-14, 2.1e-14]}, "kT = 10 eV": {"value": 1.1e-13, "with_the_methods'_highest_and_lowest_ionisation_energies": [1.1e-13, 1.1e-13]}}, "on_G₀W₀'s_levels": {"G₀W₀_levels_[binding_eV,kinetic_eV,electrons,make-up]": [[11.3, 19.9, 4, "89% Br 4p"], [11.6, 20.6, 2, "72% Br 4p, 27% Cl 3p"], [11.8, 18.9, 2, "87% Br 4p"], [12.3, 23.0, 4, "72% Cl 3p, 26% Br 4p"], [12.7, 21.7, 4, "82% Cl 3p"], [14.2, 17.3, 2, "44% Br 4p, 28% Cl 3p"], [14.4, 18.4, 2, "42% Cl 3p, 32% Br 4p"], [14.6, 20.4, 2, "68% Cl 3p"], [18.3, 15.9, 2, "30% Ge 4s, 27% Cl 3p"], [24.9, 13.7, 4, "76% Br 4s"], [25.6, 14.9, 2, "86% Cl 3s"], [26.5, 11.6, 2, "56% Cl 3s, 21% Ge 4s"]], "BEB_cross_section_Å²": {"12 eV": 0.231, "15 eV": 2.74, "20 eV": 7.36, "30 eV": 13.1, "50 eV": 17.3, "70 eV": 17.7, "100 eV": 16.7, "200 eV": 12.5, "500 eV": 7.04, "1000 eV": 4.19}, "its_peak": {"eV": 64, "Å²": 17.7}, "BEB_rate_coefficient_for_Maxwellian_electrons_m³_per_s": {"kT = 2 eV": 3.5e-16, "kT = 3 eV": 3.5e-15, "kT = 5 eV": 2.5e-14, "kT = 10 eV": 1.3e-13}, "agreement": "Its first level, at 11.25 eV, is within 1% of ωB97M-V's vertical ionisation energy without its spin–orbit shift. Its peak is 12% above that on Hartree–Fock's levels, and its rate at kT = 3 eV is 30% above theirs."}, "in_ωB97M-V": {"dipole_moment_D": 0.41, "mean_polarisability_Å³": 14.9}, "atoms_in_ωB97X-D3(BJ)_Å": "Ge 0.000 0.000 0.000; Cl 0.500 -2.052 0.068; Cl 0.076 0.646 -2.011; Br 1.485 1.179 1.226; Br -2.089 0.287 0.809", "run_times": ["ωB97X-D3(BJ) relaxations of a neutral species, with its vibrations, and its single points in four functionals and with spin–orbit coupling, and its ions at that structure, its Hartree–Fock orbitals and its dipole in small fields, in PySCF (5 atoms): 475 s on 8 vCPUs (AMD EPYC).", "ωB97X-D3(BJ) single points of a neutral and its cation, with the neutral's Hartree–Fock orbitals and G0W0 levels, in PySCF (5 atoms): 205 s on 4 vCPUs (Intel Xeon)."]}